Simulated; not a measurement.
{"formula": "Hf2ZrNi4Bi4", "space_group": "I-42m", "property": "orbital make-up of the electronic states", "method": {"name": "r²SCAN, with Löwdin's projections of the states", "program": "our DFT code", "known_error": "In our tests on 61 crystals, our DFT code and VASP agreed within 0.05 eV on a centre and 1 point on a share nine times in ten, but another choice of orbitals often changes a share by 10 to 60% of itself, and typically moves a centre by 0.1 eV, or by 0.3 for an early metal's d and 0.7 for a metal's p."}, "notes": ["Our DFT code projects the states on free atoms' orbitals, made orthogonal by Löwdin's method, and our own script averages over energy, so counts and shares are approximate.", "A shell's centre is the mean energy of the middle 80% of its filled states, over all its element's atoms, and its marks are the means around their 10% and 90% points. Its count includes its share of the bonds, so a formally empty shell has one too.", "Energies are from the valence-band top, and states are counted down to −12 eV, or −17 for Hf 5d, Zr 4d, Bi 6s and Bi 6p. A shell may have gaps between its marks, so its centre is a mean and needn't be a level. Weight in a distant band can pull a mark far out, and the centre too.", "The shares of the highest filled and the lowest empty state are means over any states that are degenerate with them. Those within 0.3 eV can differ, since a flatter band nearby can outweigh that state.", "The rest of the states lies in shells that aren't named, such as most elements' outer s, or in no orbital, as between the atoms. Most metals' empty p shells aren't projected on, so their neighbours' counts and shares take in part of that weight.", "These states are calculated without spin–orbit coupling, which would split Bi 6p and Hf 5d."], "caution": "The crystal's structure or ground state is in some doubt; see the notes after the results.", "structure": {"cell": {"a": 6.191, "c": 12.17}, "sites": [["Hf", "4d", 0, 0.5, 0.25], ["Zr", "2a", 0, 0, 0], ["Ni", "8i", 0.2347, 0.2347, 0.1311], ["Bi", "4c", 0, 0.5, 0], ["Bi", "4e", 0, 0, 0.2686]], "relaxed_in": "r²SCAN", "starting_structure": "a calculated one from the Open Quantum Materials Database"}, "values": {"filled_shells": {"Hf 5d": {"electrons_per_atom": 3.1, "centre_eV": -2.41, "lower_mark_eV": null, "upper_mark_eV": -0.5}, "Zr 4d": {"electrons_per_atom": 3.1, "centre_eV": -2.09, "lower_mark_eV": -5.4, "upper_mark_eV": -0.4}, "Ni 3d": {"electrons_per_atom": 8.9, "centre_eV": -1.95, "lower_mark_eV": -3.1, "upper_mark_eV": -1.0}, "Bi 6s": {"electrons_per_atom": 1.6, "centre_eV": -11.32, "lower_mark_eV": -12.0, "upper_mark_eV": -8.5}, "Bi 6p": {"electrons_per_atom": 3.7, "centre_eV": -3.07, "lower_mark_eV": -5.2, "upper_mark_eV": -0.7}}, "shares_within_0.3_eV_of_the_valence_band_top_percent": {"Hf 5d": 34, "Bi 6p": 25, "Ni 3d": 18, "Zr 4d": 16, "the rest": 7}, "shares_within_0.3_eV_of_the_conduction_band_bottom_percent": {"Ni 3d": 35, "Hf 5d": 29, "Bi 6p": 17, "Zr 4d": 12, "Bi 6s": 2, "the rest": 6}, "shares_of_the_highest_filled_state_percent": {"Bi 6p": 39, "Hf 5d": 38, "Ni 3d": 14, "Zr 4d": 1, "the rest": 9}, "shares_of_the_lowest_empty_state_percent": {"Ni 3d": 42, "Hf 5d": 31, "Bi 6p": 12, "Bi 6s": 6, "the rest": 8}}, "ground_state": {"method": "r²SCAN", "program": "our DFT code", "energy_above_hull_meV_per_atom": 0, "magnetic_order": "none"}, "notes_on_the_results": {"notes": ["Part of Hf 5d lies far down, among the s bands, which pull its lower mark down to −6.7 eV, so that isn't given as a value.", "The remaining notes are on the crystal's structure and ground state.", "Spin–orbit coupling narrows the gap in r²SCAN little, if at all. In our tests on such compounds of Pb, Bi or Po, that gap was typically 20 to 30% narrower than HSE06's, which may itself be too wide."]}, "run_times": {"this_property": ["Our DFT code, r²SCAN single point with density of states (11 atoms, 6×6×6 k-mesh, 10×10×10 k-mesh for the density of states): 56 s on 16 vCPUs (AMD EPYC)."]}}